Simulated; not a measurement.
{"formula": "CuSbF5", "space_group": "C2/c", "property": "band gap and magnetic moments under pressure", "method": {"name": "r²SCAN+rVV10, from cells of slightly less and more volume with the shape and atoms relaxed, at 0 K", "program": "dft", "known_error": "In our tests of r²SCAN on nine mostly stiff crystals without moments, the gap's dE/d ln V was on average 1.0 eV from the measured one and its dE/dP 7 meV per GPa, though a soft crystal's error per GPa can be many times that, and those tests say nothing of a magnet's slopes."}, "notes": ["The slopes leave out spin–orbit coupling, which can change them.", "The remaining notes are on the crystal's structure and ground state.", "Without a U, the gap in r²SCAN+rVV10 of a compound with moments on an open d shell can be several times too narrow.", "r²SCAN+rVV10 can choose the wrong magnetic order, or give one to a crystal that really has none."], "caution": "Some of these results are doubtful; see the notes after them.", "values": {"gap_slope_with_pressure_meV_per_GPa": -9.6, "gap_slope_with_log_volume_eV": 0.31, "least_direct_gap_slope_with_log_volume_eV": 0.02, "log_moment_slope_with_log_volume": -0.02, "hydrostatic_bulk_modulus_GPa": 32.4}, "structure": {"cell": {"a": 7.799, "b": 7.094, "c": 7.483, "beta": 107.61}, "sites": [["Cu", "4a", 0, 0, 0], ["Sb", "4e", 0, 0.4872, 0.25], ["F", "4e", 0, 0.0489, 0.25], ["F", "8f", -0.0669, 0.3193, 0.9042], ["F", "8f", 0.2469, -0.0634, 0.5684]], "relaxed_in": "r²SCAN+rVV10", "starting_structure": "a calculated one from the Alexandria database"}, "ground_state": {"method": "r²SCAN+rVV10", "program": "dft", "energy_above_hull_meV_per_atom": 44, "band_gap_eV": 1.76, "band_gap_with_spin_orbit_eV": 1.74, "magnetic_order": "antiferromagnetic"}, "notes_on_the_results": {"notes": ["With 2% less and more volume (steps of 0.02 in ln V), and the shape and atoms relaxed, in the same magnetic order, the pressure changes by +0.69 and −0.61 GPa, which is a bulk modulus of 32.4 GPa. Each 1% of volume changes a by 0.61%, b by 0.40% and c by 0.14%, and the angles too.", "The r²SCAN+rVV10 gap changes by −7 meV when squeezed and by +5 meV when stretched, so dE/d ln V is 0.31 eV and dE/dP is −9.6 meV per GPa.", "The least direct gap changes by −2 meV when squeezed and by −1 meV when stretched, so its dE/d ln V is 0.02 eV and its dE/dP is −0.6 meV per GPa. The two sides differ, so that slope is rough.", "The integral of the spin density's size, which is 0.14 μB per atom, changes by +0.02% when squeezed and by −0.04% when stretched, so d ln m/d ln V is −0.02.", "Its elastic constants didn't settle whether the structure is mechanically stable, and these results are for it with its symmetry kept.", "A slope of under 1 eV in the volume is within the method's error, so even its sign is unsure.", "The remaining notes are on the crystal's structure and ground state.", "The crystal's relaxation moved far from the starting structure."]}, "run_times": {"this_property": ["r²SCAN+rVV10 relaxation in a fixed cell, 9 runs (14 atoms, 192 k-points, spin-polarised): from 25 s (1 step) to 55 s (6 steps) on 16 vCPUs (AMD EPYC), summing to 5.8 min.", "r²SCAN+rVV10 single point with band energies, 3 runs (14 atoms, 192 k-points, spin-polarised): from 21 s (bands at 85 k-points) to 24 s (bands at 77 k-points) on 16 vCPUs (AMD EPYC), summing to 69 s.", "Together these used 1.9 vCPU-hours."]}}